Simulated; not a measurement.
{"title": "The residual resistivity of NiAl (CsCl type) with Re on sites of Ni, 11.8 for each 100 of all its sites, which is 24% of its Ni sites", "composition, at.%": {"Ni": 38.2, "Al": 50.0, "Re": 11.8}, "the perfect crystal": "NiAl (CsCl type), Pm-3m (221)", "series": ["The residual resistivity of NiAl (CsCl type) with Re on sites of Ni", "The residual resistivity of NiAl (CsCl type) with defects, about 12 for each 100 of all the crystal's sites", "The residual resistivity of aluminides with Re on sites of the other element, about 12 for each 100 of all the crystal's sites"], "method": "The Kubo–Greenwood formula, summed by our own script on the levels and velocities of plane-wave PAW DFT in VASP 6.6.1, in r²SCAN, PBEsol and LDA, all on structures that PBEsol relaxed at 400 eV on 2×2×2 k-points. Each method has one self-consistent run on each cell, on 8 other inequivalent k-points, at 400 eV, with a Gaussian smearing of 0.1 eV and the PBE PAW datasets Al, Ni and Re. These cells have no spin, since PBEsol, begun with parallel moments, had kept none over 0.15 μB by the end of its relaxation, though its iterations can lose weak ones. A periodic cell conducts perfectly by itself, so each one's conductivity, as a mean over directions, was summed with an added scattering rate η of 0.1 to 0.5 eV (a Lorentzian's half width), and fitted to 1/(ρ + aη) + cη. The result is the cells' mean ρ, and the extrapolation is our own. The atoms are at rest, so it leaves out phonons, as well as grain boundaries, surfaces, spin–orbit coupling and localisation beyond the cell.", "structures found by": "Three supercells of different shapes each had 106 Ni and 106 Al sites. In each, 25 random Ni atoms were replaced by Re. Each cell was shaken and relaxed on the learned potential PET-MAD, and PBEsol then relaxed its atoms and its cell. The disorder is frozen in, and wasn't annealed. We didn't calculate whether the crystal would hold so much, or would hold it in this form, so a real film may instead have other defects, clusters or a second phase.", "our tests": "We compared about 680 of our results with about 3 defects for each 100 sites, in PBEsol, with the dilute limit by another method and program, which they needn't match exactly. In hosts with ample carriers, about 530 defects with no spin gave a median of 0.99 times that limit, with four fifths between 0.78 and 1.22 times, and all between 0.3 and 2.5. Another 70 weak scatterers, whose limit is under 5 µΩ·cm, gave 0.8 to 2.3 times, and 34 that were run with spin 0.2 to 1.9. In semimetals and other hosts with few carriers, 46 gave 0.1 to 3.3 times. That leaves out the cases that we call unresolved and ten whose guests lay in another place, and no larger amount was compared. The functionals share these errors, so their spread is no bound on them.", "lab check": "This method narrowly passed its lab check on crystals. r²SCAN (or PBEsol, for three with moments) was off by a factor of 1.32 on average, where our limit for passing is 1.35, against the measured residual resistivities of 21 crystals with 2 to 26% of vacancies or solutes. It gave 0.6 to 1.3 times the measured value, but 3.5 times for one nitride whose perfect crystal is unstable. It put in the right order all ten pairs that differ only in amount, and whose measured values differ by over 20%. None had interstitials or exchanged atoms, and none was of NiAl, TiN, Ru, Mo, Rh or Ir.", "results": {"r²SCAN": {"the residual resistivity, in µΩ·cm": 84.2, "the same from each cell alone, µΩ·cm": [77.9, 88.3, 86.2], "the same from η of 0.2 to 0.6 eV, µΩ·cm": 85.8, "the same for the perfect crystal, which should give zero, µΩ·cm": 0.3, "states at the Fermi level, per eV and atom": 0.45, "the perfect crystal's states there": 0.38}, "PBEsol": {"the residual resistivity, in µΩ·cm": 83.3, "the same from each cell alone, µΩ·cm": [77.8, 86.8, 85.4], "the same from η of 0.2 to 0.6 eV, µΩ·cm": 84.9, "the same for the perfect crystal, which should give zero, µΩ·cm": 0.3, "states at the Fermi level, per eV and atom": 0.47, "the perfect crystal's states there": 0.39}, "LDA": {"the residual resistivity, in µΩ·cm": 83.1, "the same from each cell alone, µΩ·cm": [78.0, 86.8, 84.5], "the same from η of 0.2 to 0.6 eV, µΩ·cm": 84.6, "the same for the perfect crystal, which should give zero, µΩ·cm": 0.3, "states at the Fermi level, per eV and atom": 0.47, "the perfect crystal's states there": 0.39}}, "the methods' range, as % of their mean": 1, "the resistivity over the number of defects for each 100 of all the sites, µΩ·cm": {"r²SCAN": 7.1, "PBEsol": 7.1, "LDA": 7.0}, "the relaxed cells, in PBEsol": {"density, g/cm³": 7.76, "the perfect crystal's density, g/cm³": 6.1, "swelling over the perfect crystal with as many sites, % by volume (unsure by 0.5 points or more)": 6.1, "the largest principal strain of any cell against the perfect crystal, at equal volumes, % (unsure by up to 2 points)": 0.4, "rms move of the atoms from their sites, Å": 0.09, "shortest and typical distance from an atom of the first element to the nearest of the second, Å": {"Re–Re": [2.5, 2.96], "Re–Ni": [2.82, 2.88], "Re–Al": [2.48, 2.53], "Ni–Ni": [2.74, 2.83], "Ni–Al": [2.37, 2.47], "Al–Al": [2.72, 2.82]}}, "the first cell": {"vectors, Å": [[-0.004, -11.707, 5.811], [2.905, -5.854, -11.625], [14.528, 2.932, 2.905]], "atoms, Å": [["Al", 4.43, -10.3, -7.36], ["Al", 4.36, -16.08, -4.36], ["Al", 4.45, -13.13, -4.35], ["Al", 4.38, -13.11, -1.42], ["Al", 4.39, -10.24, -4.29], ["Al", 4.39, -10.27, -1.42], ["Al", 4.34, -10.22, 1.42], ["Al", 4.29, -10.22, 4.36], ["Al", 4.33, -7.29, -7.3], ["Al", 4.35, -7.44, -4.29], ["Al", 4.4, -7.37, -1.42], ["Al", 4.34, -7.39, 1.39], ["Al", 4.28, -7.34, 4.33], ["Al", 4.29, -4.39, -7.28], ["Al", 4.36, -4.33, -4.26], ["Al", 4.37, -4.43, -1.42], ["Al", 4.31, -4.41, 1.41], ["Al", 7.27, -10.26, -7.31], ["Al", 4.32, -13.11, 1.41], ["Al", 4.33, -1.34, -1.37], ["Al", 4.36, -1.41, 1.47], ["Al", 7.26, -16.1, -4.32], ["Al", 7.22, -13.15, -4.34], ["Al", 7.26, -13.15, -1.45], ["Al", 7.3, -10.24, -4.38], ["Al", 7.28, -10.23, -1.4], ["Al", 7.29, -10.21, 1.42], ["Al", 7.32, -10.21, 4.33], ["Al", 7.29, -7.28, -7.32], ["Al", 7.31, -7.32, -4.31], ["Al", 7.27, -7.35, -1.44], ["Al", 7.25, -7.39, 1.4], ["Al", 7.27, -7.4, 4.28], ["Al", 10.19, -13.22, -4.3], ["Al", 7.31, -4.4, -7.32], ["Al", 7.31, -4.42, -4.24], ["Al", 7.29, -4.42, -1.47], ["Al", 7.3, -4.4, 1.43], ["Al", 7.22, -4.34, 4.32], ["Al", 7.33, -13.14, 1.5], ["Al", 7.35, -1.43, -1.45], ["Al", 7.28, -1.41, 1.44], ["Al", 10.13, -7.31, -7.3], ["Al", 10.17, -4.39, -10.15], ["Al", 10.24, -13.17, -1.43], ["Al", 10.14, -10.17, -4.38], ["Al", 10.21, -10.21, -1.41], ["Al", 10.2, -10.23, 1.45], ["Al", 10.17, -10.19, 4.33], ["Al", 10.14, -7.32, -4.36], ["Al", 10.16, -7.33, -1.42], ["Al", 10.17, -7.33, 1.45], ["Al", 10.17, -7.36, 4.31], ["Al", 13.03, -13.24, -4.33], ["Al", 10.17, -4.41, -7.26], ["Al", 10.2, -4.43, -4.31], ["Al", 10.17, -4.44, -1.43], ["Al", 10.06, -4.49, 1.44], ["Al", 9.99, -4.44, 4.2], ["Al", 10.23, -1.43, -4.31], ["Al", 10.16, -1.44, -1.47], ["Al", 10.06, -1.35, 1.46], ["Al", 12.96, -7.24, -7.31], ["Al", 10.16, 1.51, 1.47], ["Al", 12.99, -13.14, -1.44], ["Al", 12.97, -10.16, -4.31], ["Al", 13.04, -10.2, -1.44], ["Al", 13.06, -10.22, 1.47], ["Al", 13.09, -10.17, 4.35], ["Al", 13.03, -7.36, -4.43], ["Al", 13.02, -7.37, -1.43], ["Al", 13.04, -7.35, 1.48], ["Al", 13.06, -7.32, 4.36], ["Al", 13.11, -7.32, 7.24], ["Al", 13.04, -4.43, -7.26], ["Al", 13.0, -4.45, -4.38], ["Al", 13.04, -4.45, -1.39], ["Al", 13.16, -4.52, 1.45], ["Al", 13.22, -4.51, 4.24], ["Al", 16.07, -10.24, -4.37], ["Al", 13.05, -1.42, -4.32], ["Al", 13.13, -1.43, -1.45], ["Al", 13.2, -1.37, 1.47], ["Al", 13.16, -1.41, 4.24], ["Al", 13.09, 1.55, 1.49], ["Al", 15.97, -4.37, -7.33], ["Al", 16.01, -13.17, -1.48], ["Al", 15.92, -10.17, -1.44], ["Al", 15.93, -10.19, 1.48], ["Al", 1.43, -13.1, 1.44], ["Al", 15.97, -7.35, -4.44], ["Al", 15.97, -7.36, -1.39], ["Al", 1.44, -10.31, -1.46], ["Al", 1.44, -10.27, 1.43], ["Al", 1.46, -10.21, 4.37], ["Al", 15.99, -4.51, -4.46], ["Al", 15.97, -4.61, -1.3], ["Al", 1.42, -7.41, -1.43], ["Al", 1.44, -7.38, 1.41], ["Al", 4.38, -13.21, -7.31], ["Al", 15.96, -1.32, -4.4], ["Al", 1.37, -4.22, -4.24], ["Al", 1.44, -4.38, -1.41], ["Al", 1.51, -4.45, 1.38], ["Al", 1.46, -1.34, -1.4], ["Al", 4.4, -7.23, -10.19], ["Ni", 0.04, -5.86, 2.85], ["Ni", 0.02, -11.66, 5.77], ["Ni", 2.94, -14.61, -5.79], ["Ni", 2.95, -11.68, -2.89], ["Ni", 2.86, -11.66, -0.04], ["Ni", 2.9, -11.65, 2.91], ["Ni", 2.91, -8.85, -5.87], ["Ni", 2.94, -8.87, -2.79], ["Ni", 2.9, -8.85, 0.0], ["Ni", 2.83, -8.83, 2.85], ["Ni", 2.87, -5.83, -8.74], ["Ni", 2.85, -5.94, -0.01], ["Ni", 2.91, -5.96, 2.78], ["Ni", 2.9, -2.87, -5.79], ["Ni", 2.92, -2.87, 0.03], ["Ni", 2.86, 0.09, 0.09], ["Ni", 5.81, -14.61, -5.8], ["Ni", 5.78, -14.63, -2.89], ["Ni", 5.8, -11.7, -5.83], ["Ni", 5.86, -11.67, -2.84], ["Ni", 5.81, -11.69, 0.03], ["Ni", 5.82, -8.75, -8.77], ["Ni", 5.86, -8.82, -2.88], ["Ni", 5.81, -8.81, -0.05], ["Ni", 5.78, -8.79, 2.89], ["Ni", 5.83, -5.81, -8.74], ["Ni", 5.82, -5.9, -2.86], ["Ni", 5.84, -5.86, -0.02], ["Ni", 5.8, -2.84, -2.87], ["Ni", 5.81, -2.93, 2.86], ["Ni", 5.85, 0.03, -0.01], ["Ni", 8.72, -14.61, -2.9], ["Ni", 8.71, -11.76, -5.83], ["Ni", 8.78, -11.68, 0.01], ["Ni", 8.74, -11.66, 2.88], ["Ni", 8.72, -8.7, -5.86], ["Ni", 8.74, -8.78, -2.85], ["Ni", 8.74, -8.8, 0.03], ["Ni", 8.79, -8.81, 2.85], ["Ni", 8.68, -8.77, 5.8], ["Ni", 8.74, -5.85, -8.74], ["Ni", 8.71, -5.85, -5.8], ["Ni", 8.76, -5.92, -2.83], ["Ni", 8.71, -5.94, 0.01], ["Ni", 8.64, -5.94, 2.84], ["Ni", 8.79, -2.93, -2.87], ["Ni", 8.72, -2.93, -0.04], ["Ni", 8.68, -2.85, 2.84], ["Ni", 8.75, 0.1, 0.0], ["Ni", 11.63, -14.71, -2.89], ["Ni", 11.59, -11.7, -2.9], ["Ni", 11.65, -11.64, 0.06], ["Ni", 11.6, -11.66, 2.91], ["Ni", 11.56, -8.78, -5.85], ["Ni", 11.57, -8.73, -2.88], ["Ni", 11.61, -8.76, 0.0], ["Ni", 11.62, -8.75, 2.87], ["Ni", 11.6, -8.76, 5.83], ["Ni", 11.55, -5.79, -8.7], ["Ni", 11.54, -5.92, -5.83], ["Ni", 11.59, -5.91, -2.93], ["Ni", 11.6, -5.9, 0.05], ["Ni", 11.59, -5.88, 2.88], ["Ni", 11.63, -2.94, -5.79], ["Ni", 11.65, -2.95, -2.84], ["Ni", 11.59, 0.03, 2.89], ["Ni", 14.51, -14.62, -2.88], ["Ni", 14.49, -11.65, -0.02], ["Ni", 14.49, -11.65, 2.9], ["Ni", 14.53, -8.77, -2.95], ["Ni", 14.44, -8.79, 0.06], ["Ni", 14.49, -8.78, 2.93], ["Ni", 14.57, -8.71, 5.82], ["Ni", 14.52, -5.9, -5.88], ["Ni", 14.48, -6.01, 0.04], ["Ni", 14.59, -5.96, 2.83], ["Ni", 14.56, -5.89, 5.79], ["Ni", 14.52, -2.97, 0.01], ["Ni", 14.55, -2.97, 2.85], ["Ni", 14.53, 0.16, 0.09], ["Ni", 14.63, 0.08, 2.89], ["Re", 2.91, -14.56, -2.92], ["Re", 2.95, -11.7, -5.81], ["Re", 2.98, -8.79, -8.82], ["Re", 2.73, -5.87, -5.7], ["Re", 2.89, -5.92, -2.87], ["Re", 2.89, -2.82, -2.84], ["Re", 5.82, -11.66, 2.9], ["Re", 5.84, -8.82, -5.83], ["Re", 5.79, -8.79, 5.82], ["Re", 5.76, -5.84, -5.79], ["Re", 5.78, -5.89, 2.86], ["Re", 5.84, -2.93, -5.78], ["Re", 5.82, -2.9, -0.02], ["Re", 8.74, -11.68, -2.89], ["Re", 8.78, -2.92, -5.77], ["Re", 11.57, -11.74, -5.85], ["Re", 11.57, -5.76, 5.81], ["Re", 11.62, -2.93, 0.14], ["Re", 11.61, -2.94, 2.86], ["Re", 11.65, 0.06, -0.01], ["Re", 14.5, -11.7, -2.91], ["Re", 14.53, -8.86, -6.05], ["Re", 14.48, -5.91, -2.88], ["Re", 14.47, -2.91, -5.82], ["Re", 14.7, -2.96, -2.9]]}, "run_times": ["relaxations with the learned potential PET-MAD, and not DFT, 4 runs (212 atoms): 29 to 39 s each on 4 vCPUs (AMD EPYC).", "PBEsol test for moments, in VASP, 4 runs (212 atoms): 1,815 to 2,833 s each on 32 vCPUs (AMD EPYC, Intel Xeon).", "PBEsol relaxation, in VASP, 5 runs (212 atoms): 535 to 5,533 s each on 32 vCPUs (AMD EPYC, Intel Xeon).", "r²SCAN single point with optical matrix elements, in VASP, 6 runs (212 atoms): 2,941 to 5,960 s each on 32 vCPUs (AMD EPYC, Intel Xeon).", "PBEsol single point with optical matrix elements, in VASP, 6 runs (212 atoms): 1,692 to 4,949 s each on 32 vCPUs (AMD EPYC, Intel Xeon).", "LDA single point with optical matrix elements, in VASP, 6 runs (212 atoms): 1,559 to 4,661 s each on 32 vCPUs (AMD EPYC, Intel Xeon)."]}